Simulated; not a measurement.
{"formula": "TlF", "space_group": "Pbcm", "property": "dielectric response", "method": {"name": "r²SCAN perturbation theory for the field, and r²SCAN+rVV10 finite displacements for the vibrations, at 0 K", "program": "dft", "known_error": "In our tests against measurements, in r²SCAN, electronic permittivities of main-group and closed-shell compounds were typically 4% too high (65 crystals), and static ones under 20 were 4% off (85, mostly measured at room temperature)."}, "notes": ["The indices and the reflectance, at normal incidence, hold well below the gap and above the vibrations, and the polarisability is by Clausius and Mossotti's relation. A single permittivity is a mean over directions, and the single index and the reflectance follow from the mean electronic permittivity. The principal indices are listed lowest first, and the birefringence is their spread.", "Tensors have x along a and y in the plane of a and b, and a Born tensor is that of the atom at its site's listed position, with a row for each direction of the field.", "The listed frequencies are harmonic, at Γ and transverse, with each degenerate set given once. Stability away from Γ wasn't calculated.", "The values leave out spin–orbit coupling.", "The remaining notes are on the crystal's structure and ground state.", "Without spin–orbit coupling, the gap in r²SCAN+rVV10 of a halide of Tl or Pb is typically about 10% too narrow.", "With spin–orbit coupling a gap in r²SCAN+rVV10 is usually too narrow, so it needn't be nearer the real one than the gap without."], "values": {"static_permittivity": 20.0, "electronic_permittivity": 4.45, "ionic_permittivity": 15.5, "refractive_index": 2.11, "principal_refractive_indices": [2.081, 2.111, 2.136], "birefringence": 0.054, "reflectance_below_the_gap": 0.127, "electronic_polarisability_Å3_per_formula_unit": 5.22, "static_permittivity_tensor": [[10.4, 0, 0], [0, 20.0, 0], [0, 0, 29.6]], "electronic_permittivity_tensor": [[4.33, 0, 0], [0, 4.45, 0], [0, 0, 4.56]], "born_charges_e": [{"site": "Tl", "mean": 1.88, "tensor": [[2.06, -0.23, 0], [-0.17, 1.75, 0], [0, 0, 1.82]]}, {"site": "F", "mean": -1.88, "tensor": [[-2.06, 0.23, 0], [0.27, -1.75, 0], [0, 0, -1.82]]}], "infrared_active_frequencies_cm-1": [42, 76, 96, 131, 176, 205, 222], "permittivity_that_each_adds": [1.31, 0.0, 8.35, 3.73, 0.0, 0.14, 2.01], "other_optical_frequencies_cm-1": [41, 42, 51, 52, 62, 67, 98, 124, 134, 141, 164, 176, 214, 219], "highest_polar_longitudinal_frequency_cm-1": 343}, "measured": ["Measured: refractive index 2.055 (at 589 nm)."], "structure": {"cell": {"a": 6.051, "b": 5.384, "c": 5.022}, "sites": [["Tl", "4d", 0.2384, 0.0132, 0.25], ["F", "4d", 0.3637, 0.5689, 0.25]], "relaxed_in": "r²SCAN+rVV10", "starting_structure": "a measured one from the Crystallography Open Database"}, "ground_state": {"method": "r²SCAN+rVV10", "program": "dft", "energy_above_hull_meV_per_atom": 0, "magnetic_order": "none"}, "notes_on_the_results": {"notes": ["Light that passes straight through the layers has indices of 2.111 and 2.136, which differ by 0.025.", "For a field straight across the layers the static permittivity is 10.4. Of the 15.5 that the ions add to the mean permittivity, 8.35 comes from the vibration at 96 cm⁻¹ (kinetic energy 91% F), 3.73 from that at 131 cm⁻¹ (85% F and 15% Tl) and 2.01 from that at 222 cm⁻¹ (91% F). The lowest vibration that adds 0.1 or more is at 42 cm⁻¹ (88% Tl and 12% F), and adds 1.31. The polar vibrations' mean frequency, weighted by what each adds and taken over inverse squares, is 90 cm⁻¹.", "The lowest optical vibration's kinetic energy is 97% Tl, and the highest one's 91% F.", "The structure's symmetry forbids piezoelectricity.", "The remaining notes are on the crystal's structure and ground state.", "Its volume ends 6% smaller than in the measured structure from which it began. The calculation leaves out thermal and zero-point expansion."]}, "run_times": {"this_property": ["r²SCAN+rVV10 finite-difference Γ-point phonons with their ground state (8 atoms, 54 k-points): 16 s on 16 vCPUs (AMD EPYC).", "r²SCAN DFPT permittivity and Born charges with their ground state (8 atoms, 54 k-points, further k-points of its own for the field's response): 27 s on 4 vCPUs (AMD EPYC).", "Together these used 6.1 vCPU-minutes."]}}